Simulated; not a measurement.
{"formula": "La2PdPt3Ge4", "space_group": "P-4m2", "property": "optical response and colour of a metal", "method": {"name": "r²SCAN", "program": "dft", "known_error": "In our tests on 21 metals, its reflectance near 633 nm missed the measured one by 4 percentage points in the median, but by 19 to 28 in copper, TiN and AuAl₂, and in an earlier test by 38 in VN."}, "notes": ["The spectrum is that of independent particles, without local fields or spin–orbit coupling. The free electrons' damping isn't calculated, but taken as 0.1 eV. The transitions between bands are smeared by 0.1 eV, and their lifetimes, which would smooth peaks and dips, are left out.", "A reflectance is a flat surface's at normal incidence, and the colour is that of its mirror reflection in daylight. They and ε are means over polarisations. The film is free-standing and has that mean ε, and the sunlight is AM1.5G. The sphere is far smaller than the wavelength, and a value for a range is a mean over photon energy.", "r²SCAN misplaces the f levels of La, so the transitions from or to them are unreliable.", "The lowest plasmon is taken as the first energy at which ε₁ rises through zero with an ε₂ under 2, or under 5 if that zero is sharp. The strongest peak of energy loss can lie far higher. Over 8 eV ε₁ often grazes zero, so the plasmon can be many eV wide, and another zero could have counted. Its energy hasn't been tested against measurement."], "values": {"unscreened_plasma_energy_of_free_electrons_eV": 4.3, "least_unscreened_plasma_energy_over_polarisations_eV": 2.12, "polarisation_of_plasmon_and_onset": "across c", "lowest_plasmon_eV": 13.11, "interband_onset_eV": null, "reflectance_percent": {"450 nm": 43, "550 nm": 42, "633 nm": 51, "650 nm": 53}, "permittivity_at_633_nm": {"ε1": -2.9, "ε2": 12}, "interband_ε2": {"0.5 eV": 57, "0.75 eV": 51, "1 eV": 31, "1.25 eV": 24, "1.5 eV": 18, "2 eV": 11, "3 eV": 7.8, "5 eV": 8.1}, "plasmonic_quality_−ε1/ε2_at_633_nm": 0.25, "colour_CIELAB": {"L*": 73, "a*": 6, "b*": 3, "C*": 7}, "sunlight_absorbed_by_an_opaque_piece_percent": 43, "daylight_through_a_10_nm_film_percent": 38, "width_of_hyperbolic_range_eV": 0.0, "absorption_of_a_small_sphere_in_water_um2_per_um3": {"400 to 700 nm": 22, "700 to 1350 nm": 6.6}, "mean_interband_ε2_from_800_to_2500_nm": 35}, "structure": {"cell": {"a": 4.417, "c": 9.971}, "sites": [["La", "2g", 0, 0.5, 0.2548], ["Pd", "1a", 0, 0, 0], ["Pt", "1b", 0.5, 0.5, 0], ["Pt", "2g", 0, 0.5, 0.6211], ["Ge", "1c", 0.5, 0.5, 0.5], ["Ge", "1d", 0, 0, 0.5], ["Ge", "2g", 0, 0.5, 0.8719]], "relaxed_in": "r²SCAN", "starting_structure": "a calculated one from the Alexandria database"}, "ground_state": {"method": "r²SCAN", "program": "dft", "energy_above_hull_meV_per_atom": 0, "magnetic_order": "none"}, "notes_on_the_results": {"notes": ["The free electrons' plasma energy is 4.30 eV (5.0 across c and 2.1 along c). The plasmon is given for light polarised across c, where the crystal conducts best. That polarisation's ε₁ first rises through zero at 2.18 eV, but with an ε₂ of 11 that is too damped to count as a plasmon. The lowest zero that is sharp, or has little loss, is the plasmon at 13.11 eV.", "Up to 8 eV, the mean ε₂ of the transitions between bands has a local peak of 11 at 4.0 eV. For light polarised across c, the ε₂ of the transitions between bands is already over 1 at 0.3 eV, the lowest energy that is looked at, so no onset is given. A clear window, in which it stays under 1 just above the plasmon, is looked for only where the plasmon lies under 5 eV.", "At 633 nm, by axis, ε is −1.1 + 12i across c and −6.5 + 11i along c. Depending on the polarisation, it reflects 47% across c and 59% along c, a contrast of 12 points.", "The absorption of a small sphere of it in water has no strong, clear peak between 0.5 and 5 eV, but rises to 51 μm² per μm³ by 5 eV. The sphere's plasmon needs ε₁ near −3.5 and a small ε₂.", "From 5.40 eV to 6.57 eV, ε₁ is negative for one polarisation and positive for another, and that is the widest of several such stretches. But to count as hyperbolic it has to be larger in size than ε₂ in both, and no such range is 0.05 eV wide. Within that stretch it comes nearest at 6.02 eV, where ε is 1.6 + 8.6i across c and −1.4 + 7.5i along c."]}, "run_times": {"this_property": ["r²SCAN single point with independent-particle optics (10 atoms, 294 k-points, 147-point k-mesh for the optics, 179 bands, k·p interpolation between the k-points): 2.1 min on 4 vCPUs (AMD EPYC)."]}}